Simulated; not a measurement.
{"formula": "NaAs4O6Br", "space_group": "Pnma", "property": "Bader charges", "method": {"name": "r²SCAN+rVV10, with Bader's analysis of the density", "program": "our DFT code", "known_error": "In our tests on over 100 crystals, our DFT code's and VASP's mean charges of an element differed by 0.01 e in the median, and by about 0.3 e at most, in perchlorates, where our DFT code's match a calculation with all the electrons."}, "notes": ["Sites are numbered by element in the order of the structure's list, and are given only where an element's atoms differ by 0.05 e or more.", "A Bader charge is not an oxidation state: in a salt it's usually smaller, and in an alloy it also counts how the atoms share the space.", "Our own script averages the atoms' charges, and gives any maximum of the density on a bond between two like atoms of a non-metal or metalloid to those atoms.", "The remaining notes are on the crystal's structure and ground state.", "The gap in r²SCAN+rVV10 is typically 20 to 30% too narrow, by our tests."], "values": {"mean_charges_e": {"Na": 0.9, "As": 1.79, "O": -1.23, "Br": -0.68}, "charges_of_unlike_sites_e": {"As1": 1.82, "As2": 1.78, "As3": 1.76, "As4": 1.8}, "mean_basin_volumes_Å3": {"Na": 8.6, "As": 16.5, "O": 14.6, "Br": 33.5}}, "structure": {"cell": {"a": 18.675, "b": 5.237, "c": 7.992}, "sites": [["Na", "4c", 0.0567, 0.25, 0.0942], ["As", "4c", 0.0449, 0.25, 0.6486], ["As", "4c", 0.1791, 0.25, 0.4069], ["As", "4c", 0.3337, 0.25, 0.7072], ["As", "4c", 0.3863, 0.25, 0.3304], ["O", "4c", 0.1389, 0.25, 0.61], ["O", "4c", 0.4051, 0.25, 0.5502], ["O", "8d", 0.0463, 0.5011, 0.8028], ["O", "8d", 0.1214, 0.0013, 0.3229], ["Br", "4c", 0.2156, 0.25, 0.0004]], "relaxed_in": "r²SCAN+rVV10", "starting_structure": "a measured one from the Crystallography Open Database"}, "ground_state": {"method": "r²SCAN+rVV10", "program": "our DFT code", "energy_above_hull_meV_per_atom": 0, "magnetic_order": "none"}, "run_times": {"this_property": ["Our DFT code, r²SCAN+rVV10 single point with Bader charges (48 atoms, 48 k-points): 42 s on 16 vCPUs (AMD EPYC)."]}}